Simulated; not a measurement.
{"formula": "Sr0.2Ca1.8CuO3", "space_group": "Immm", "property": "random alloy", "of": {"alloy": "(Sr1-xCax)2CuO3", "x": 0.9}, "method": {"name": "r²SCAN on a special quasirandom cell of 60 atoms, at 0 K and without the entropy of mixing; the gap is HSE06's without spin–orbit coupling, from that cell's highest filled level to its lowest empty one", "program": "The DFT code, and icet 4.0 for the arrangement", "known_error": "In our tests on nine magnetic oxides of copper, HSE06's gap was always wider than the measured one, by 1.4 eV on average."}, "notes": ["The gap is that of one small arrangement, whose outermost levels may lie on a few atoms, so it can differ in a larger cell.", "In our tests two codes' mixing energies differed by up to 1.3 meV per atom, which here would be 0.04 eV in the interaction parameter.", "Without a U, r²SCAN's gap in a compound with moments on an open d shell can be several times too narrow, or missing.", "r²SCAN can choose the wrong magnetic order for an end member, or give one to a crystal that really has none.", "The cell holds only 2 Sr atoms, so it is a rough stand-in for a random alloy.", "The distances are means over each shared site's 7 nearest atoms.", "Our list of phases has no other structure of this formula, so none was compared."], "values": {"band_gap_eV": 3.27, "mixing_energy_meV_per_atom": 6.0, "interaction_parameter_eV_per_shared_site": 0.202, "formation_energy_eV_per_atom": -2.403, "net_spin_moment_μB_per_atom": 0.0, "mean_sizes_of_spin_moments_in_atomic_spheres_μB": {"Cu": 0.48, "O": 0.05}, "density_g_per_cm3": 4.41, "volume_Å3_per_atom": 12.62, "volume_above_vegards_law_percent": 0.1, "mean_nearest_neighbour_distances_Å": {"Sr–O": 2.52, "Ca–O": 2.46}}, "structure": {"cell": {"a": 3.276, "b": 3.789, "c": 12.195}, "sites": [[{"Sr": 0.1, "Ca": 0.9}, "4i", 0, 0, 0.3507], ["Cu", "2a", 0, 0, 0], ["O", "2d", 0.5, 0, 0.5], ["O", "4i", 0, 0, 0.1598]], "relaxed_in": "r²SCAN", "starting_structure": "one between the relaxed Sr2CuO3 and Ca2CuO3, both begun in the structure of Sr2CuO3, which is a measured one from the Crystallography Open Database"}, "ground_state": {"method": "r²SCAN", "program": "dft", "energy_above_hull_meV_per_atom": 6}, "notes_on_the_results": {"notes": ["The cell's spins were started in the antiferromagnetic order that was found for Ca2CuO3. No other start was tried, so a lower state may exist, and a real alloy's spins may be disordered. The mixing energy is taken from each end member's own lowest state, which for Sr2CuO3 is antiferromagnetic.", "The structure is the supercell's average, in Sr2CuO3's symmetry, and the atoms lie up to 0.09 Å from its sites. A learned potential took the relaxation's first steps, and DFT finished it.", "The formation energy is relative to fcc Ca, fcc Sr (ferromagnetic in r²SCAN, unlike the real metal; the moments lower it by about 8 meV per atom), fcc Cu and O₂ molecules."]}, "run_times": {"this_property": ["r²SCAN single point, 23 runs: from 4 s (6 atoms, 336 k-points, light settings) to 14 s (12 atoms, 196 k-points, spin-polarised, light settings) on 4 vCPUs, summing to 2.9 min.", "r²SCAN single point, 10 runs (spin-polarised): from 5 s (12 atoms, 200 k-points, light settings) to 3.0 min (60 atoms, 60 k-points) on 16 vCPUs (AMD EPYC), summing to 4.6 min.", "r²SCAN relaxation, 4 runs: from 10 s (6 atoms, 480 k-points, 5 steps) to 16 s (12 atoms, 60 k-points, spin-polarised, 6 steps) on 4 vCPUs, summing to 49 s.", "r²SCAN relaxation, 7 runs: from 8 s (6 atoms, 1,125 k-points, 5 steps) to 1.9 min (60 atoms, 18 k-points, spin-polarised, 4 steps) on 16 vCPUs (AMD EPYC), summing to 2.9 min.", "r²SCAN single point with band energies, 8 runs (spin-polarised): from 14 s (12 atoms, 240 k-points, bands at 15 k-points) to 8.2 min (60 atoms, 60 k-points, bands at 60 k-points) on 16 vCPUs (AMD EPYC), summing to 24 min.", "The learned potential PET-MAD, first guess at the structure, which DFT may not use (6 atoms): 10 s on 4 vCPUs (AMD EPYC).", "The learned potential PET-OMat, relaxations of the shaken end members, with the choice of their supercell (60 atoms): 21 s on 4 vCPUs (Intel Xeon).", "icet and the learned potential PET-OMat, search for a special quasirandom structure, and its relaxation to start DFT from (60 atoms): 22 s on 4 vCPUs (Intel Xeon).", "HSE06 single point with band energies (60 atoms, 8 k-points, bands at 6 k-points, spin-polarised): 6.2 min on 32 vCPUs (AMD EPYC).", "Together these used 12 vCPU-hours.", "Its runs, timed or not, include those on its pure end members."]}}